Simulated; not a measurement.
{"material": "amorphous La₂O₃", "defect": "interstitial Cu", "method": "These results are calculated by density functional theory, in the hybrid HSE06 unless a key names another functional. The film is modelled by 6 periodic cells, with no surface, which were chosen from 9 for a low energy and a wide gap. First the learned potential PET-MAD-S 1.6 quenched them from the melt at about 400 K/ps, with springs to keep hot anions from pairing. r²SCAN then aged each by keeping whichever of over 100 local disturbances lowered it, and r²SCAN+rVV10 relaxed it to zero stress. Plain r²SCAN then relaxed its atoms once more. Each site is a random hollow of a cell. The film only relaxes about the defect, and isn't melted or annealed with it, so an impurity that was there during growth may be bonded otherwise. The search can move the defect by a bond or more, and to another place at each charge. Our plane-wave PAW DFT code relaxed each charge at fixed volume and spin, first in r²SCAN (500 eV) from distorted starts and from the neighbouring charges' structures, and then in HSE06 (450 eV) from the best of those, at Γ. Spin–orbit coupling and zero-point motion are left out. Charged cells have Kumagai and Oba's correction, and vertical levels that of Gake et al., both in our own code, with the film's dielectric constants from perturbation theory in r²SCAN, at Γ in one to three of its cells.", "known_error": "In our tests, mostly on vacancies, H and main-group guests in oxides and nitrides, a site's thermodynamic level in HSE06 moved by 0.05 eV in VASP at the same structures (root mean square), by 0.2 in a cell four times as large, and by 0.2 with 60% more starts, which moved a mean of six sites by 0.1. Most hardly moved, and a few by 1 eV or more. Those starts moved HSE06's vertical levels by 0.4 eV, and formation energies in both HSE06 and r²SCAN by 0.2, apart from two sites in Si₃N₄. Where we compared them, HSE06's gaps of such cells lay from about 1.5 eV under measured ones (SiO₂ and AlN) to about 1 over (Nb₂O₅), so whether a level near an edge is in a real film's gap isn't settled.", "check_against_measurements": "In HSE06, eleven vertical levels in amorphous oxides were 0.9 eV from measured absorption, photoemission and detrapping energies (root mean square), which misses our bar of 0.6, though an absorption also has the attraction that these leave out. The error in a change was 1.2 eV, against 2.1 for predicting none. HSE06's thermodynamic levels in two silicate glasses failed against redox potentials in melts: under 80% of pairs were in order, and changes were worse than predicting none. A melt compensates each charge and these cells don't, and the errors follow the defect's charge, by about 1 eV for each unit.", "definitions": "A level is the Fermi level at which two relaxed charges are equal in energy, whatever barrier lies between them. A vertical level keeps the atoms of its first charge, and has no attraction between electron and hole. Each method's edges are its own highest filled and lowest empty levels of the same cell with nothing added. They can be tail states, and they and the film's own traps can lie on the miscoordinated atoms that a fast quench leaves. U is the level at which a charge gains an electron less that at which it loses one. It is given only at sites where every carrier is on or beside the defect, and the spin on the Cu changes in both steps with no bond between anions made or broken, so its mean needn't be the difference of the mean levels. A carrier counts as spread if under about half of it lies in a sphere of 15 atoms' volume. So small a cell can't hold a shallow, hydrogen-like state. A state with no unpaired electron is spin-restricted. Each method has its own state of each charge, which is the lowest that it found, except that one with a spread carrier has to be 0.7 eV lower to count, and one with a carrier trapped elsewhere 0.5 eV. Charges that weren't tried can be lower, as the film itself can trap further carriers. A bond is any contact within 0.45 Å of the covalent radii's sum that no third atom bridges at over 80°. Formation energies have the Fermi level at the method's own valence edge, and exchange atoms with fcc Cu. They leave out what the glass itself gained, where undoing the defect shows a gain. If the Cu held all the change, its formal valence would be the charge. An atom's spin or share is that in its Voronoi cell.", "charges_tried": ["+3", "+2", "+1", "0", "−1"], "site": "5 of 6", "place_angstrom": [6.25, 3.76, 7.24], "the_host_cells_atoms_by_number_of_bonds_in_r2scan": {"La": {"5": 8, "6": 17, "7": 15, "8": 2}, "O": {"3": 3, "4": 47, "5": 12, "6": 1}}, "structure_before_relaxing_made_from_the_r2scan_host": {"lattice_angstrom": [[12.421, 0.421, 0.186], [0.425, 12.312, 0.241], [0.185, 0.238, 12.143]], "positions_angstrom": {"La1": [4.16, 7.69, 5.84], "La2": [9.65, 11.9, 9.86], "La3": [10.95, 7.91, 4.19], "La4": [7.41, 8.99, 4.88], "La5": [1.46, 9.87, 4.12], "La6": [0.98, 8.54, 7.6], "La7": [1.62, 6.64, 2.17], "La8": [3.49, 9.17, 10.96], "La9": [10.35, 8.55, 9.67], "La10": [2.48, 11.75, 0.96], "La11": [3.89, 10.97, 7.68], "La12": [0.43, 1.17, 6.45], "La13": [2.88, 1.97, 9.9], "La14": [11.09, 0.85, 3.43], "La15": [5.96, 11.67, 10.76], "La16": [8.38, 11.49, 2.75], "La17": [4.83, 6.02, 12.04], "La18": [8.47, 5.75, 6.68], "La19": [6.52, 2.39, 9.13], "La20": [6.88, 8.6, 8.55], "La21": [10.77, 6.17, 0.32], "La22": [4.8, 8.68, 2.32], "La23": [4.47, 5.54, 8.35], "La24": [11.04, 4.44, 4.1], "La25": [4.81, 12.5, 3.65], "La26": [1.34, 4.95, 6.2], "La27": [11.62, 10.38, 1.04], "La28": [1.58, 5.58, 10.2], "La29": [1.01, 11.6, 9.94], "La30": [7.2, 2.44, 3.92], "La31": [7.65, 8.65, 12.23], "La32": [7.83, 6.08, 2.73], "La33": [10.48, 10.85, 6.29], "La34": [9.29, 2.31, 6.63], "La35": [1.57, 3.12, 1.08], "La36": [8.09, 5.39, 10.48], "La37": [11.13, 4.41, 8.86], "La38": [4.08, 2.4, 6.28], "La39": [5.24, 2.47, 0.69], "La40": [7.07, 12.0, 6.69], "La41": [11.02, 2.14, 12.18], "La42": [4.62, 4.96, 3.65], "O43": [3.0, 7.71, 3.79], "O44": [6.21, 4.19, 10.94], "O45": [0.93, 1.55, 11.61], "O46": [8.65, 6.51, 12.48], "O47": [6.22, 6.57, 7.38], "O48": [10.91, 5.13, 6.61], "O49": [0.17, 11.58, 5.33], "O50": [8.94, 6.93, 8.77], "O51": [10.26, 6.12, 2.58], "O52": [5.58, 9.43, 6.55], "O53": [8.47, 3.92, 8.38], "O54": [4.4, 3.28, 8.46], "O55": [2.92, 3.92, 11.28], "O56": [3.86, 4.99, 5.91], "O57": [12.84, 6.0, 4.26], "O58": [6.54, 7.21, 10.6], "O59": [2.16, 9.82, 9.03], "O60": [6.74, 2.1, 6.32], "O61": [6.37, 0.97, 2.03], "O62": [1.81, 2.81, 5.64], "O63": [5.86, 7.16, 4.21], "O64": [1.36, 10.24, 11.85], "O65": [5.23, 9.75, 0.22], "O66": [5.13, 9.86, 9.39], "O67": [8.86, 0.67, 4.42], "O68": [4.46, 12.48, 5.9], "O69": [12.52, 8.84, 2.68], "O70": [11.47, 10.37, 8.65], "O71": [3.43, 11.86, 10.85], "O72": [0.65, 5.27, 0.39], "O73": [5.96, 6.87, 1.39], "O74": [3.56, 6.82, 10.21], "O75": [2.58, 9.47, 6.21], "O76": [9.76, 10.01, 4.17], "O77": [1.96, 0.55, 8.1], "O78": [4.83, 2.62, 4.08], "O79": [1.05, 4.01, 8.54], "O80": [11.15, 2.11, 8.19], "O81": [6.52, 4.14, 2.39], "O82": [6.75, 11.35, 4.43], "O83": [8.04, 13.15, 10.68], "O84": [10.39, 4.28, 11.19], "O85": [0.61, 11.32, 2.32], "O86": [4.95, 1.61, 10.93], "O87": [12.11, 9.07, 5.85], "O88": [11.63, 2.87, 2.13], "O89": [8.2, 9.97, 10.22], "O90": [8.64, 4.17, 4.69], "O91": [7.45, 9.22, 2.36], "O92": [10.29, 12.47, 1.75], "O93": [10.29, 8.6, -0.15], "O94": [3.28, 4.7, 1.86], "O95": [2.38, 6.64, 7.57], "O96": [11.16, 2.42, 5.19], "O97": [3.21, 1.4, 1.52], "O98": [11.44, 12.35, 11.29], "O99": [5.79, 12.6, 8.54], "O100": [9.22, 12.53, 7.67], "O101": [3.27, 7.61, 0.82], "O102": [3.46, 10.71, 2.91], "O103": [8.82, 7.14, 4.86], "O104": [11.84, 6.82, 9.96], "O105": [8.43, 9.8, 6.94], "Cu106": [6.25, 3.76, 7.24]}}, "gap_in_hse06_ev": 4.7, "gap_in_r2scan_ev": 3.69, "levels": [{"charges": "+3/+2", "above_valence_edge_in_hse06_ev": 0.83, "below_conduction_edge_in_hse06_ev": 3.87, "above_valence_edge_in_r2scan_ev": 0.48}, {"charges": "+2/+1", "above_valence_edge_in_hse06_ev": 1.44, "below_conduction_edge_in_hse06_ev": 3.26, "above_valence_edge_in_r2scan_ev": 0.56}, {"charges": "+1/0", "above_valence_edge_in_hse06_ev": 3.85, "below_conduction_edge_in_hse06_ev": 0.85, "above_valence_edge_in_r2scan_ev": 3.07}, {"charges": "0/−1", "above_valence_edge_in_hse06_ev": 3.49, "below_conduction_edge_in_hse06_ev": 1.21, "above_valence_edge_in_r2scan_ev": 2.71}, {"charges": "+1/−1", "above_valence_edge_in_hse06_ev": 3.67, "below_conduction_edge_in_hse06_ev": 1.03, "above_valence_edge_in_r2scan_ev": 2.89}], "vertical_levels": [{"from_charge": "+3", "to_charge": "+2", "above_valence_edge_in_hse06_ev": 2.12, "below_conduction_edge_in_hse06_ev": 2.57}, {"from_charge": "+2", "to_charge": "+3", "above_valence_edge_in_hse06_ev": -0.31, "below_conduction_edge_in_hse06_ev": 5.01, "notes_on_hse06": ["Here it lies within the valence band."]}, {"from_charge": "+2", "to_charge": "+1", "above_valence_edge_in_hse06_ev": 3.66, "below_conduction_edge_in_hse06_ev": 1.04}, {"from_charge": "+1", "to_charge": "+2", "above_valence_edge_in_hse06_ev": -0.15, "below_conduction_edge_in_hse06_ev": 4.85, "notes_on_hse06": ["Here it lies within the valence band."]}, {"from_charge": "0", "to_charge": "+1", "above_valence_edge_in_hse06_ev": 2.23, "below_conduction_edge_in_hse06_ev": 2.46}, {"from_charge": "0", "to_charge": "−1", "above_valence_edge_in_hse06_ev": 4.42, "below_conduction_edge_in_hse06_ev": 0.27}, {"from_charge": "−1", "to_charge": "0", "above_valence_edge_in_hse06_ev": 2.54, "below_conduction_edge_in_hse06_ev": 2.15}], "u_by_charge_in_hse06_ev": {"+2": 0.61, "+1": 2.41, "0": -0.36}, "states_in_hse06": [{"charge": "+3", "unpaired_electrons": 0, "carriers": "on or beside the defect", "lowest_of_the_charges_tried_at_fermi_levels": "below 0.83 eV", "formation_energy_in_r2scan_ev": -1.59, "correction_included_in_hse06_ev": 0.96, "bonds_of_the_added_Cu": "O at 1.81, O at 1.83, O at 1.83, O at 1.85 Å", "other_minima": [{"uncorrected_energy_over_this_in_hse06_ev": 0.11, "unpaired_electrons": 2, "carriers": "some trapped elsewhere in the film"}], "unpaired_electrons_tried_in_either_method": [0, 2], "starts": {"HSE06": 4, "r²SCAN": 23}, "largest_force_ev_per_angstrom": 0.026, "relaxed_positions_of_atoms_that_moved_over_0.15_angstrom": {"La1": [3.78, 7.69, 5.64], "La5": [1.55, 10.01, 3.96], "La9": [10.45, 8.54, 9.83], "La10": [2.46, 11.85, 0.83], "La11": [3.84, 10.88, 7.53], "La12": [0.79, 1.0, 6.16], "La15": [5.88, 11.68, 10.56], "La18": [9.04, 5.63, 7.02], "La21": [10.68, 6.15, 0.57], "La22": [4.73, 8.76, 2.13], "La24": [11.11, 4.31, 3.99], "La26": [1.01, 4.9, 6.41], "La28": [1.55, 5.66, 10.32], "La29": [0.99, 11.71, 9.79], "La30": [7.25, 2.42, 4.08], "La32": [7.62, 6.02, 2.68], "La33": [10.5, 10.67, 6.38], "La34": [9.56, 2.21, 6.62], "La37": [11.37, 3.73, 9.13], "La38": [4.1, 2.09, 6.48], "La39": [5.33, 2.37, 0.6], "La40": [7.31, 12.06, 6.79], "La42": [4.42, 4.55, 3.7], "O43": [2.91, 7.97, 3.57], "O47": [6.68, 6.08, 7.52], "O48": [11.19, 4.73, 6.97], "O49": [0.05, 11.4, 5.24], "O50": [9.06, 6.94, 8.94], "O51": [10.07, 6.12, 2.78], "O52": [5.48, 8.94, 6.49], "O53": [8.82, 3.78, 8.54], "O55": [3.05, 4.01, 11.37], "O56": [4.72, 5.35, 5.97], "O59": [2.17, 9.93, 8.91], "O60": [6.97, 2.1, 6.48], "O62": [2.06, 3.04, 5.78], "O63": [5.71, 6.75, 4.11], "O65": [5.22, 9.73, 0.05], "O66": [5.15, 9.86, 9.23], "O68": [3.53, 12.48, 5.66], "O75": [2.43, 9.47, 6.11], "O76": [9.57, 9.83, 4.29], "O78": [4.89, 2.4, 4.33], "O79": [1.14, 3.96, 8.81], "O80": [11.5, 1.68, 8.19], "O81": [6.37, 4.08, 2.52], "O82": [6.61, 11.42, 4.64], "O83": [7.92, 13.06, 10.36], "O84": [10.47, 4.3, 11.32], "O85": [0.6, 11.43, 2.21], "O87": [11.71, 8.66, 6.17], "O90": [8.93, 3.93, 4.86], "O91": [7.23, 9.31, 2.4], "O93": [10.38, 8.48, 0.0], "O94": [3.11, 4.79, 1.94], "O95": [2.46, 6.55, 7.31], "O96": [11.42, 2.35, 5.15], "O99": [5.57, 12.66, 8.22], "O100": [9.43, 12.43, 7.66], "O101": [3.21, 7.59, 0.68], "O102": [3.46, 10.78, 2.72], "O103": [8.0, 6.82, 5.23], "O104": [12.38, 7.42, 9.55], "O105": [8.26, 9.82, 6.95], "Cu106": [6.33, 6.19, 5.72]}}, {"charge": "+2", "unpaired_electrons": 1, "carriers": "on or beside the defect", "lowest_of_the_charges_tried_at_fermi_levels": "above 0.83 eV and below 1.44 eV", "formation_energy_in_r2scan_ev": -1.11, "correction_included_in_hse06_ev": 0.5, "bonds_of_the_added_Cu": "O at 1.91, O at 1.91, O at 1.98, O at 2.06 Å", "atoms_with_most_spin": [{"atom": "Cu106", "spin": 0.62}, {"atom": "O56", "spin": 0.11, "from_the_added_atom_angstrom": 2.0, "bonds": "Cu at 1.98, La at 2.36, La at 2.39, La at 2.57 Å"}], "unpaired_electrons_tried_in_either_method": [1], "starts": {"HSE06": 2, "r²SCAN": 21}, "largest_force_ev_per_angstrom": 0.013, "relaxed_positions_of_atoms_that_moved_over_0.15_angstrom": {"La1": [3.84, 7.69, 5.65], "La5": [1.51, 9.95, 3.98], "La9": [10.48, 8.57, 9.83], "La11": [3.86, 10.9, 7.55], "La12": [0.79, 0.99, 6.18], "La15": [5.89, 11.67, 10.6], "La18": [9.01, 5.66, 7.0], "La21": [10.7, 6.14, 0.52], "La22": [4.73, 8.7, 2.17], "La24": [11.09, 4.31, 4.0], "La26": [1.04, 4.91, 6.39], "La29": [0.99, 11.68, 9.81], "La32": [7.65, 6.09, 2.69], "La33": [10.51, 10.69, 6.38], "La34": [9.54, 2.21, 6.61], "La37": [11.35, 3.75, 9.1], "La38": [4.14, 2.16, 6.44], "La39": [5.31, 2.37, 0.6], "La40": [7.28, 12.04, 6.78], "La42": [4.49, 4.65, 3.66], "O43": [2.88, 7.91, 3.61], "O47": [6.69, 6.17, 7.59], "O48": [11.19, 4.79, 6.96], "O49": [0.07, 11.41, 5.25], "O50": [9.12, 6.95, 8.96], "O51": [10.11, 6.09, 2.71], "O52": [5.49, 9.04, 6.52], "O53": [8.8, 3.76, 8.52], "O55": [3.05, 3.98, 11.37], "O56": [4.66, 5.28, 5.93], "O57": [12.7, 6.01, 4.33], "O60": [6.91, 2.09, 6.44], "O62": [2.02, 3.01, 5.81], "O63": [5.73, 6.98, 4.09], "O68": [3.59, 12.52, 5.69], "O76": [9.6, 9.87, 4.28], "O78": [4.87, 2.45, 4.26], "O79": [1.14, 3.96, 8.8], "O80": [11.47, 1.7, 8.19], "O81": [6.45, 4.13, 2.54], "O82": [6.63, 11.43, 4.61], "O83": [7.93, 13.07, 10.43], "O87": [11.79, 8.74, 6.09], "O90": [8.92, 3.92, 4.89], "O91": [7.28, 9.28, 2.39], "O93": [10.4, 8.5, 0.0], "O94": [3.1, 4.77, 1.94], "O95": [2.46, 6.57, 7.3], "O96": [11.42, 2.35, 5.16], "O99": [5.59, 12.67, 8.25], "O100": [9.38, 12.44, 7.67], "O101": [3.2, 7.57, 0.69], "O102": [3.46, 10.74, 2.76], "O103": [8.25, 6.88, 5.12], "O104": [12.4, 7.43, 9.56], "Cu106": [6.39, 6.21, 5.71]}}, {"charge": "+1", "unpaired_electrons": 0, "carriers": "on or beside the defect", "lowest_of_the_charges_tried_at_fermi_levels": "above 1.44 eV and below 3.67 eV", "formation_energy_in_r2scan_ev": -0.56, "correction_included_in_hse06_ev": 0.18, "bonds_of_the_added_Cu": "O at 1.87, O at 1.88, La at 2.88, La at 3.09 Å", "unpaired_electrons_tried_in_either_method": [0, 2], "starts": {"HSE06": 2, "r²SCAN": 22}, "largest_force_ev_per_angstrom": 0.022, "relaxed_positions_of_atoms_that_moved_over_0.15_angstrom": {"La1": [3.99, 7.64, 5.73], "La18": [8.89, 5.86, 6.74], "La23": [4.32, 5.52, 8.28], "La37": [11.27, 4.23, 9.03], "O43": [2.92, 7.84, 3.72], "O47": [6.4, 5.95, 7.37], "O48": [11.15, 5.12, 6.77], "O50": [8.92, 7.08, 8.77], "O52": [5.5, 9.11, 6.61], "O53": [8.77, 3.95, 8.44], "O60": [6.78, 2.37, 6.42], "O79": [1.19, 4.0, 8.7], "O80": [11.29, 2.03, 8.2], "O90": [8.81, 4.12, 4.82], "O95": [2.27, 6.69, 7.47], "O104": [11.78, 6.7, 10.1], "O105": [8.25, 9.94, 6.89], "Cu106": [6.54, 4.2, 6.72]}}, {"charge": "0", "unpaired_electrons": 1, "carriers": "on or beside the defect", "formation_energy_in_r2scan_ev": 2.51, "bonds_of_the_added_Cu": "O at 1.98, O at 2.21, O at 2.27, La at 2.87, La at 3.63 Å", "atoms_with_most_spin": [{"atom": "Cu106", "spin": 0.43}], "other_minima": [{"uncorrected_energy_over_this_in_hse06_ev": 0.24, "unpaired_electrons": 1}], "unpaired_electrons_tried_in_either_method": [1], "starts": {"HSE06": 2, "r²SCAN": 21}, "largest_force_ev_per_angstrom": 0.033, "relaxed_positions_of_atoms_that_moved_over_0.15_angstrom": {"La1": [4.02, 7.75, 5.8], "La18": [8.76, 5.74, 6.74], "La37": [11.21, 4.26, 8.95], "O48": [11.09, 5.16, 6.71], "O53": [8.63, 3.9, 8.38], "O90": [8.89, 4.04, 4.73], "O104": [11.77, 6.74, 10.09], "Cu106": [6.06, 5.48, 5.8]}}, {"charge": "−1", "unpaired_electrons": 0, "carriers": "on or beside the defect", "lowest_of_the_charges_tried_at_fermi_levels": "above 3.67 eV", "formation_energy_in_r2scan_ev": 5.22, "correction_included_in_hse06_ev": -0.07, "bonds_of_the_added_Cu": "O at 2.10, O at 2.38, La at 2.81, La at 2.81, La at 3.33 Å", "other_minima": [{"uncorrected_energy_over_this_in_hse06_ev": 0.16, "unpaired_electrons": 0}], "unpaired_electrons_tried_in_either_method": [0], "starts": {"HSE06": 2, "r²SCAN": 20}, "largest_force_ev_per_angstrom": 0.012, "relaxed_positions_of_atoms_that_moved_over_0.15_angstrom": {"La18": [8.74, 5.71, 6.69], "La23": [4.3, 5.55, 8.37], "La24": [11.14, 4.35, 4.0], "La30": [7.16, 2.6, 4.06], "La37": [11.18, 4.23, 8.94], "O47": [5.99, 6.64, 7.41], "O48": [11.07, 5.14, 6.7], "O53": [8.63, 3.87, 8.39], "O56": [3.72, 5.14, 5.88], "O60": [6.82, 1.95, 6.36], "O63": [5.76, 7.37, 4.18], "O70": [11.4, 10.22, 8.62], "O90": [8.95, 4.0, 4.7], "O95": [2.2, 6.64, 7.67], "O104": [11.72, 6.7, 10.09], "Cu106": [6.09, 5.14, 5.94]}}]}